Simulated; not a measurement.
{"formula": "KLiTiSe3", "space_group": "C2/c", "property": "lattice thermal conductivity", "of": {"temperature_K": 300}, "method": {"name": "the phonons' Boltzmann equation with three-phonon, four-phonon and isotope scattering, and wave-like tunnelling between branches, on forces from r²SCAN+rVV10", "program": "The DFT code, phono3py 4.13 and FourPhonon 1.3, with our own scripts for the force constants", "known_error": "In our tests near 300 K, some in PBEsol, crystals that were too anharmonic for this method or had imaginary modes came out at 0.3 to 4 times the measured value."}, "notes": ["The crystal is taken as perfectly ordered, and any mixing of its elements on one kind of site, as in a solid solution, would usually lower the conductivity, and greatly if their masses differ widely.", "An element's sites are numbered in the order in which the structure lists them.", "Wavevectors q are in the reciprocal axes of the conventional cell. After ≡ comes the shortest equivalent one."], "caution": "Some of these results are doubtful; see the notes after them.", "values": {"conductivity_W_per_m_K": null}, "structure": {"cell": {"a": 6.908, "b": 13.101, "c": 6.748, "beta": 102.41}, "sites": [["K", "4e", 0, 0.2473, 0.25], ["Li", "4e", 0, 0.9283, 0.25], ["Ti", "4e", 0, 0.5569, 0.25], ["Se", "4e", 0, 0.7351, 0.25], ["Se", "8f", 0.2415, 0.4617, 0.5067]], "relaxed_in": "r²SCAN+rVV10", "starting_structure": "a calculated one, made by putting other elements into a structure from the Materials Project or the Crystallography Open Database and relaxing it with the learned potential PET-OMat"}, "ground_state": {"method": "r²SCAN+rVV10", "program": "dft", "energy_above_hull_meV_per_atom": 17, "magnetic_order": "none"}, "notes_on_the_results": {"notes": ["The conductivity isn't settled, since at 300 K the calculated widths of its phonons are on average 9.4% of their frequencies, and we trust this perturbation theory only up to 8%. Without four-phonon scattering, whose calculated rates are unsure once they are so high, the mean width would be 4.4%. The fitted force constants give no imaginary phonon.", "The solution itself came to 0.86 W/(m K), as a mean over directions. That and the figures below may be far off, and count as no values. In our tests, crystals that were too anharmonic mostly came out at 0.4 to 0.9 times their measured conductivities, but CuI at 4 times. The force constants were fitted to the forces in 118 randomly displaced supercells, with Born charges found by perturbation theory with r²SCAN.", "By direction, the solution came to 0.76 W/(m K) along a, 0.72 along b and 1.18 along c, and its principal values are 0.65, 0.72 and 1.21. The lowest lies 13° from the normal to b and c.", "The heat capacity is 1.56 MJ/(m³ K). In displacements as large as classical thermal motion's, the cubic forces are 22% of the harmonic ones. The strongest bonds set that figure, which says little of a loosely held atom. Over all the modes, most of which carry little heat, the phonons' widths are on average 9.4% of their frequencies, and would be 4.4% without four-phonon scattering. Four-phonon collisions make 16% of the scattering of those that carry the heat.", "Half of the heat is carried by phonons below 36 cm⁻¹, and nine tenths below 188, in a spectrum that reaches 397. Half is carried by free paths of over 7.5 nm, in modes that hold 1.3% of the heat capacity. Half is carried by phonons that are faster than 1.7 km/s, and half by those that live longer than 4.3 ps. These medians follow whichever modes still carry the heat, so more scattering can raise them.", "By frequency, in steps of 50 cm⁻¹ from zero, the shares of the heat are 65, 18, 5, 2, 4 and 2%, with 4% above 300. By branch, counted from the lowest at each wavevector, the first 6 carry 22, 24, 18, 4, 4 and 3%, and the other 30 together 24%.", "These are the 8 modes with the largest shares of the heat on this mesh of 810 wavevectors, each with its number of equivalent wavevectors, its frequency, speed and lifetime, and their joint share: branch 2 at q = (0, 1/5, 0), ×2, 10 cm⁻¹, 1.9 km/s, 140 ps, 4.3%; branch 3 at q = (0, 1/5, 0), ×2, 20 cm⁻¹, 3.9 km/s, 23 ps, 3.0%; branch 3 at q = (0, 1/5, 1/9), ×4, 29 cm⁻¹, 3.7 km/s, 8.5 ps, 1.9%; branch 1 at q = (1/9, 0, −1/9), ×2, 13 cm⁻¹, 1.9 km/s, 55 ps, 1.8%; branch 3 at q = (0, 0, 1/9), ×2, 25 cm⁻¹, 4.3 km/s, 8.5 ps, 1.5%; branch 3 at q = (1/9, 1/5, 0), ×4, 26 cm⁻¹, 3.3 km/s, 8.5 ps, 1.5%; branch 1 at q = (1/9, 1/5, 0), ×4, 13 cm⁻¹, 1.7 km/s, 29 ps, 1.3%; branch 2 at q = (0, 1/5, 1/9), ×4, 19 cm⁻¹, 2.5 km/s, 13 ps, 1.3%. The modes nearest Γ also stand for the longer waves that the mesh misses, so their shares, and those of the lowest frequencies, depend on the mesh. The four-phonon rates are sampled at random, so the lifetime and share of a mode that is scattered mostly that way can be far off.", "It would be 18% higher without four-phonon scattering, 1% higher with one isotope of each element, and the same by relaxation times, which treat every collision as resisting the flow. Tunnelling between modes gives 21% of it, or 0.18 W/(m K), which is left out of the shares of the heat above. Our own correction for the longest sound waves, which phono3py's mesh samples poorly, gives 9% of the conductivity. In grains of 100 nm, whose walls scatter every phonon, it is 0.75 W/(m K), or 87% as much. That includes 0.18 W/(m K) of tunnelling, which was calculated again with the walls' scattering added to the modes' widths. Of the heat in those grains, tunnelling aside, half is carried below 42 cm⁻¹ and nine tenths below 207, and the lowest three branches carry 58%. With tunnelling, the conductivity within such a grain is 0.68 W/(m K) along a, 0.56 along b and 1.07 along c. Tunnelling isn't calculated again for the mean values without four-phonon scattering and with one isotope of each element, but is held at 0.18 W/(m K).", "By the fitted force constants, the lowest optical mode at Γ is 39 cm⁻¹, with 82% of its kinetic energy on Se (54% on Se1 and 29% on Se2) and 14% on K; and the lowest mode of the waves that double the cell, at the zone-boundary point q = (1, 0, 0) ≡ (0, 1, 0), is 34 cm⁻¹, with 83% of its kinetic energy on Se (80% on Se2) and 11% on Ti. Under 40 cm⁻¹ the fit can be off by tens of cm⁻¹, and can hide a weak instability. A mode can be low because its atoms are heavy, so these shares needn't show which atom is held most loosely.", "At 300 K its phonons are strongly damped. Heat then also shifts their frequencies, which is left out, and can change the value by a third or more.", "A separate calculation of its harmonic spectrum, by frozen waves, found no imaginary mode at its own wavevectors.", "The remaining notes are on the crystal's structure and ground state.", "At its size, the gap in r²SCAN+rVV10 is typically 20 to 40% too narrow, by our tests, and can be under half the real one."]}, "run_times": {"this_property": ["Drawing of randomly displaced supercells: 2 s on 4 vCPUs (Intel Xeon).", "r²SCAN+rVV10 single point, 122 runs: from 9 s (36 atoms, 2×2×2 k-mesh) to 54 s (60 atoms, 12 k-points) on 16 vCPUs (Intel Xeon), summing to 49 min.", "r²SCAN DFPT permittivity and Born charges with their ground state (12 atoms, 90 k-points, further k-points of its own for the field's response): 82 s on 16 vCPUs (Intel Xeon).", "phono3py and FourPhonon, phonon Boltzmann transport with three-phonon scattering and randomly sampled four-phonon processes, after a fit of force constants to given forces (12 atoms, 810 three-phonon q-points): 6.5 min on 16 vCPUs (AMD EPYC).", "Together these used 15 vCPU-hours."]}}